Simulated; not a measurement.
{"formula": "FeCrO2F2", "space_group": "Pmm2", "property": "refractive index and optical absorption", "method": {"name": "r²SCAN+U+rVV10 by independent particles, moved to HSE06's gap, without excitons, local fields, phonons or spin–orbit coupling", "program": "dft", "known_error": "We have no test on magnets, and in our tests on 54 other crystals with direct gaps over 1.2 eV, it missed the refractive index measured below the gap by 3% on average."}, "notes": ["In a magnet one shift for all transitions is crude, and those within an ion's own shell, which colour many such crystals, are missing. Its magnetic order, with its orbitals, has less symmetry than the given structure, and so adds to any difference between polarisations. Domains, or warmth, would average that part out. Local fields would lower the index and the absorption most for light polarised perpendicular to its layers. In our tests on four layered semiconductors, that index less the one within the layers was 0.2 to 0.6 too high, so a large birefringence may be half the real one, and a small one many times too small or of the wrong sign.", "The onsets share the error of HSE06's gap. In our tests on 44 magnetic insulators of 3d metals, HSE06 missed the measured gap, mostly an edge of absorption, by 0.7 eV on average, and was usually too wide.", "The remaining notes are on the crystal's structure and ground state.", "In our tests on oxides, the gap in r²SCAN with a U missed measured ones by 0.5 eV on average, and was about as often too wide as too narrow.", "r²SCAN+U+rVV10 can choose the wrong magnetic order, or give one to a crystal that really has none."], "caution": "Some of these results are doubtful; see the notes after them.", "structure": {"cell": {"a": 3.029, "b": 3.865, "c": 5.572}, "sites": [["Fe", "1a", 0, 0, 0], ["Cr", "1d", 0.5, 0.5, 0.3198], ["O", "1b", 0, 0.5, 0.0843], ["O", "1c", 0.5, 0, 0.2503], ["F", "1b", 0, 0.5, 0.5402], ["F", "1c", 0.5, 0, 0.7777]], "relaxed_in": "r²SCAN+U+rVV10 (U = 2.5 eV on Fe and 1 eV on Cr)", "starting_structure": "a calculated one from the Open Quantum Materials Database"}, "values": {"refractive_index_at_long_wavelengths": 1.94, "electronic_permittivity": 3.77, "refractive_index_at_589_nm": 2.0, "refractive_index_at_589_nm_by_polarisation": {"along a": 2.0, "along b": 2.12, "along c": 1.86}, "birefringence_at_long_wavelengths": 0.228, "birefringence_at_589_nm": 0.266, "abbe_number": 22, "onset_of_direct_absorption_at_1_per_μm_eV": 3.45, "onset_above_band_gap_eV": 0.16, "onset_of_direct_absorption_at_10_per_μm_eV": 4.58, "direct_absorption_at_589_nm_per_μm": 0, "efficiency_of_an_ideal_solar_cell_0.5_μm_thick_by_direct_absorption_percent": 1.5}, "ground_state": {"method": "r²SCAN+U+rVV10", "program": "dft", "energy_above_hull_meV_per_atom": 64, "magnetic_order": "antiferromagnetic"}, "notes_on_the_results": {"notes": ["Every transition is moved up by 1.30 eV, which makes the least direct gap 3.29 eV, as in HSE06. That is also its band gap.", "The transition across r²SCAN+U+rVV10's least direct gap is forbidden or nearly so: its Kane energy 2|p|²/m is under 0.01 eV. No transition at that point up to 3.0 eV higher has a mean Kane energy of 1 eV.", "Some polarisation reaches 1 per μm at 3.37 eV, and at 3.74 eV all of them do, a spread of 0.37 eV. By axis, it is first reached at 3.45 eV along a, 3.72 eV along b and 3.38 eV along c.", "Up to 10 eV, the mean ε₂, smoothed by 0.1 eV, has 5 peaks, of which the lowest in energy and the most prominent are 0.54 at 4.1 eV, 2.6 at 5.0 eV, 3.7 at 5.8 eV and 5.7 at 7.2 eV.", "The order of its spins splits polarisations that the given structure makes alike, so the spread of the onsets is unsure, and the birefringence may owe something to that order."]}, "run_times": {"this_property": ["HSE06 single point with band energies (12 atoms, 63 k-points, bands at 9 k-points, spin-polarised): 34 s on 16 vCPUs (AMD EPYC).", "r²SCAN+U+rVV10 single point with independent-particle optics, 2 runs (12 atoms, 300 k-points, spin-polarised): 33 s (1 k-point for the optics, 37 empty bands) and 4.9 min (52 empty bands, k·p interpolation between the k-points) on 16 vCPUs (AMD EPYC).", "Together these used 97 vCPU-minutes."]}}